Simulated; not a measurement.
{"formula": "C26H40FeN2O2", "space_group": "P-1", "property": "electric field gradients and quadrupole couplings", "method": {"name": "r²SCAN+rVV10", "program": "dft", "known_error": "In our tests on 74 crystals, 83 quadrupole couplings of various elements lay typically 10% from the measured ones, and within 25% four times in five, though small ones can be far off."}, "notes": ["The gradients are for atoms at rest. Vzz is the tensor's principal value of largest size. A coupling is the size of eQVzz/h, for the isotope's tabulated quadrupole moment Q (Stone, IAEA, INDC(NDS)-0833, 2021). A site's number counts its element's sites in the structure's order.", "Our tests had no ²H, and no ¹⁴N in a molecule. Where water or a CH₃, NH₃ or NH₄ group turns, a measured coupling is an average, and can be far smaller.", "The remaining notes are on the crystal's structure and ground state.", "In a crystal of molecules, the gap in r²SCAN+rVV10 was typically 35 to 45% narrower than by G₀W₀ in our tests."], "values": {"sites": {"N": {"Vzz_1e21_V_per_m2": -9.1, "asymmetry": 0.05, "Vzz_axis": "at 89° to its shortest bond (to C)", "isotope": "14N", "quadrupole_coupling_size_MHz": 4.5, "highest_NQR_line_MHz": 3.42}, "H1": {"Vzz_1e21_V_per_m2": 2.74, "asymmetry": 0.02, "isotope": "2H", "quadrupole_coupling_size_MHz": 0.189, "highest_NQR_line_MHz": 0.143}, "H2": {"Vzz_1e21_V_per_m2": 2.8, "asymmetry": 0.02, "isotope": "2H", "quadrupole_coupling_size_MHz": 0.194, "highest_NQR_line_MHz": 0.146}, "H3": {"Vzz_1e21_V_per_m2": 2.71, "asymmetry": 0.07, "isotope": "2H", "quadrupole_coupling_size_MHz": 0.187, "highest_NQR_line_MHz": 0.144}, "H4": {"Vzz_1e21_V_per_m2": 2.81, "asymmetry": 0.04, "isotope": "2H", "quadrupole_coupling_size_MHz": 0.194, "highest_NQR_line_MHz": 0.147}, "H5": {"Vzz_1e21_V_per_m2": 2.7, "asymmetry": 0.07, "isotope": "2H", "quadrupole_coupling_size_MHz": 0.186, "highest_NQR_line_MHz": 0.143}, "H6": {"Vzz_1e21_V_per_m2": 2.72, "asymmetry": 0.08, "isotope": "2H", "quadrupole_coupling_size_MHz": 0.188, "highest_NQR_line_MHz": 0.145}, "H7": {"Vzz_1e21_V_per_m2": 3.01, "asymmetry": 0.06, "isotope": "2H", "quadrupole_coupling_size_MHz": 0.208, "highest_NQR_line_MHz": 0.159}, "H8": {"Vzz_1e21_V_per_m2": 3.01, "asymmetry": 0.06, "isotope": "2H", "quadrupole_coupling_size_MHz": 0.208, "highest_NQR_line_MHz": 0.16}, "H9": {"Vzz_1e21_V_per_m2": 2.71, "asymmetry": 0.05, "isotope": "2H", "quadrupole_coupling_size_MHz": 0.188, "highest_NQR_line_MHz": 0.143}, "H10": {"Vzz_1e21_V_per_m2": 2.99, "asymmetry": 0.06, "isotope": "2H", "quadrupole_coupling_size_MHz": 0.207, "highest_NQR_line_MHz": 0.158}, "H11": {"Vzz_1e21_V_per_m2": 2.68, "asymmetry": 0.05, "isotope": "2H", "quadrupole_coupling_size_MHz": 0.185, "highest_NQR_line_MHz": 0.141}, "H12": {"Vzz_1e21_V_per_m2": 2.84, "asymmetry": 0.02, "isotope": "2H", "quadrupole_coupling_size_MHz": 0.196, "highest_NQR_line_MHz": 0.148}, "H13": {"Vzz_1e21_V_per_m2": 2.84, "asymmetry": 0.04, "isotope": "2H", "quadrupole_coupling_size_MHz": 0.196, "highest_NQR_line_MHz": 0.149}, "H14": {"Vzz_1e21_V_per_m2": 2.94, "asymmetry": 0.06, "isotope": "2H", "quadrupole_coupling_size_MHz": 0.203, "highest_NQR_line_MHz": 0.155}, "H15": {"Vzz_1e21_V_per_m2": 2.8, "asymmetry": 0.03, "isotope": "2H", "quadrupole_coupling_size_MHz": 0.194, "highest_NQR_line_MHz": 0.146}, "H16": {"Vzz_1e21_V_per_m2": 2.74, "asymmetry": 0.06, "isotope": "2H", "quadrupole_coupling_size_MHz": 0.189, "highest_NQR_line_MHz": 0.145}, "H17": {"Vzz_1e21_V_per_m2": 2.74, "asymmetry": 0.04, "isotope": "2H", "quadrupole_coupling_size_MHz": 0.189, "highest_NQR_line_MHz": 0.143}, "H18": {"Vzz_1e21_V_per_m2": 2.81, "asymmetry": 0.03, "isotope": "2H", "quadrupole_coupling_size_MHz": 0.194, "highest_NQR_line_MHz": 0.147}, "H19": {"Vzz_1e21_V_per_m2": 2.79, "asymmetry": 0.03, "isotope": "2H", "quadrupole_coupling_size_MHz": 0.193, "highest_NQR_line_MHz": 0.146}, "H20": {"Vzz_1e21_V_per_m2": 2.73, "asymmetry": 0.05, "isotope": "2H", "quadrupole_coupling_size_MHz": 0.189, "highest_NQR_line_MHz": 0.144}, "Fe": {"Vzz_1e21_V_per_m2": 12.7, "asymmetry": 0.04}, "C1": {"Vzz_1e21_V_per_m2": 0.56, "asymmetry": 0.51}, "C2": {"Vzz_1e21_V_per_m2": 1.77, "asymmetry": 0.18}, "C3": {"Vzz_1e21_V_per_m2": 1.87, "asymmetry": 0.19}, "C4": {"Vzz_1e21_V_per_m2": 1.72, "asymmetry": 0.21}, "C5": {"Vzz_1e21_V_per_m2": 2.02, "asymmetry": 0.17}, "C6": {"Vzz_1e21_V_per_m2": 3.09, "asymmetry": 0.29}, "C7": {"Vzz_1e21_V_per_m2": 0.43, "asymmetry": 0.43}, "C8": {"Vzz_1e21_V_per_m2": 1.68, "asymmetry": 0.27}, "C9": {"Vzz_1e21_V_per_m2": 0.74, "asymmetry": 0.36}, "C10": {"Vzz_1e21_V_per_m2": 0.42, "asymmetry": 0.18}, "C11": {"Vzz_1e21_V_per_m2": -0.68, "asymmetry": 0.65}, "C12": {"Vzz_1e21_V_per_m2": 2.86, "asymmetry": 0.28}, "C13": {"Vzz_1e21_V_per_m2": 3.39, "asymmetry": 0.56}, "O": {"Vzz_1e21_V_per_m2": -14.8, "asymmetry": 0.29, "isotope": "17O", "quadrupole_coupling_size_MHz": 9.13, "highest_NQR_line_MHz": 2.7}}}, "structure": {"cell": {"a": 5.89, "b": 7.845, "c": 12.188, "alpha": 100.1, "beta": 93.34, "gamma": 94.69}, "sites": [["N", "2i", 0.3978, 0.1942, 0.5697], ["H", "2i", 0.0529, 0.597, 0.7202], ["H", "2i", 0.0729, 0.5705, 0.8617], ["H", "2i", 0.0477, 0.2196, 0.5331], ["H", "2i", 0.1126, 0.575, 0.2381], ["H", "2i", 0.1088, 0.0461, 0.6032], ["H", "2i", 0.1428, 0.2634, 0.6761], ["H", "2i", 0.2302, 0.213, 0.8722], ["H", "2i", 0.2114, 0.8677, 0.8054], ["H", "2i", 0.1745, 0.178, 0.3693], ["H", "2i", 0.184, 0.709, 0.0593], ["H", "2i", 0.2025, 0.3967, 0.4346], ["H", "2i", 0.2655, 0.4015, 0.0249], ["H", "2i", 0.277, 0.8574, 0.3769], ["H", "2i", 0.4557, 0.0079, 0.085], ["H", "2i", 0.4657, 0.5197, 0.1304], ["H", "2i", 0.4355, 0.753, 0.2692], ["H", "2i", 0.4874, 0.4748, 0.3139], ["H", "2i", 0.4553, 0.7405, 0.7281], ["H", "2i", 0.5071, 0.3042, 0.0691], ["H", "2i", 0.5081, 0.9751, 0.3258], ["Fe", "1a", 0, 0, 0], ["C", "2i", 0.0447, 0.4393, 0.2125], ["C", "2i", 0.0818, 0.1223, 0.8716], ["C", "2i", 0.0722, 0.9389, 0.8363], ["C", "2i", 0.1366, 0.837, 0.0925], ["C", "2i", 0.1513, 0.1365, 0.1502], ["C", "2i", 0.161, 0.1804, 0.5956], ["C", "2i", 0.2411, 0.3256, 0.1873], ["C", "2i", 0.2799, -0.0038, 0.1058], ["C", "2i", 0.2984, 0.2922, 0.3943], ["C", "2i", 0.3778, 0.391, 0.0973], ["C", "2i", 0.4064, 0.3414, 0.2926], ["C", "2i", 0.4458, 0.8502, 0.3462], ["C", "2i", 0.4765, 0.253, 0.4795], ["O", "2i", 0.3172, 0.7294, 0.5341]], "relaxed_in": "r²SCAN+rVV10", "starting_structure": "a measured one from the Crystallography Open Database"}, "ground_state": {"method": "r²SCAN+rVV10", "program": "dft", "energy_above_hull_meV_per_atom": 119, "magnetic_order": "none"}, "notes_on_the_results": {"notes": ["By Löwdin's projections, N's p orbital along the axis of Vzz holds 1.59 electrons, and the two across it 1.17 each on average. These counts move charge from anions to cations, so they compare only between sites with like neighbours, and to about 0.03 electron. In our tests such counts followed large changes of a gradient, but not always those of about 10%.", "The remaining notes are on the crystal's structure and ground state.", "Its volume ends 7% smaller than in the measured structure from which it began. The calculation leaves out thermal and zero-point expansion."]}, "run_times": {"this_property": ["r²SCAN+rVV10 single point with electric field gradients (71 atoms, 80 k-points): 29 s on 16 vCPUs (AMD EPYC).", "r²SCAN+rVV10 single point (71 atoms, 80 k-points): 50 s on 16 vCPUs (AMD EPYC).", "Together these used 21 vCPU-minutes."]}}